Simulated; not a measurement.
{"formula": "BaAg2SiSe4", "space_group": "I222", "property": "Seebeck coefficient against doping and temperature", "of": {"carriers": "holes"}, "method": {"name": "Boltzmann equation at a constant relaxation time, on HSE06's bands with spin–orbit coupling, as our own script fitted them to its levels and r²SCAN's", "program": "The DFT code and BoltzTraP2 26.3.1", "known_error": "In our tests on 16 doped crystals with gaps under 1 eV in r²SCAN, it missed 66 measured coefficients by 20 μV/K in the median, and nine in ten by under 70."}, "notes": ["BoltzTraP2 interpolated the bands from 165 k-points that symmetry leaves distinct, and misses further points near the edges by about 1 meV.", "Each mass is that of one parabolic band with as many holes and the same conductivity or Seebeck coefficient.", "The values without an axis are for grains of all orientations side by side.", "While one sign of carrier conducts, the coefficient depends on how the relaxation time changes with energy, and not on its length. The second set of values has scattering in proportion to the density of states, which in doped crystals missed measurements by more, nearly always falling short, and sometimes had the wrong sign.", "The highest power factor is sought among the dopings of 10¹⁷ to 10²¹ per cm³ that give the coefficient the carriers' own sign, and leave the Fermi level within 0.5 eV of the gap.", "Doping only moves the Fermi level in the static crystal's bands, which is crude at 10²¹ per cm³. Phonon drag and polarons are left out, and whether the crystal can be so doped or so heated isn't calculated.", "The remaining notes are on the crystal's structure and ground state.", "r²SCAN+rVV10 puts Cu's and Ag's filled d levels too high, so such a compound's gap is typically 0.6 to 1.1 eV too narrow, and can close."], "caution": "Some of these results are doubtful; see the notes after them.", "structure": {"cell": {"a": 7.004, "b": 7.204, "c": 8.172}, "sites": [["Ag", "4i", 0, 0, 0.3116], ["Ba", "2b", 0.5, 0, 0], ["Si", "2d", 0, 0.5, 0], ["Se", "8k", 0.1869, 0.3115, 0.8436]], "relaxed_in": "r²SCAN+rVV10", "starting_structure": "a calculated one, made by putting other elements into a structure from the Materials Project or the Crystallography Open Database and relaxing it with the learned potential PET-OMat"}, "values": {"net_doping_per_cm3": [1e+18, 1e+19, 1e+20, 1e+21], "seebeck_coefficient_microvolt_per_K": {"300 K": [362, 176, 51, null], "600 K": [453, 259, 98, null], "900 K": [508, 312, 137, null]}, "seebeck_coefficient_with_scattering_by_density_of_states_microvolt_per_K": {"300 K": [312, 134, 28, null], "600 K": [401, 210, 58, null], "900 K": [452, 257, 87, null]}, "seebeck_coefficient_by_axis_microvolt_per_K": {"a": {"300 K": [362, 176, 51, null], "600 K": [453, 260, 99, null], "900 K": [508, 313, 139, null]}, "b": {"300 K": [362, 176, 51, null], "600 K": [453, 260, 98, null], "900 K": [507, 312, 136, null]}, "c": {"300 K": [361, 175, 50, null], "600 K": [452, 258, 97, null], "900 K": [507, 311, 136, null]}}, "conductivity_over_relaxation_time_1e18_per_ohm_m_s": {"300 K": [0.078, 0.77, 7.0, null], "600 K": [0.075, 0.74, 6.8, null], "900 K": [0.071, 0.7, 6.5, null]}, "conductivity_over_relaxation_time_by_axis_1e18_per_ohm_m_s": {"a": {"300 K": [0.095, 0.94, 8.5, null], "600 K": [0.091, 0.9, 8.3, null], "900 K": [0.087, 0.86, 8.0, null]}, "b": {"300 K": [0.087, 0.85, 7.8, null], "600 K": [0.083, 0.82, 7.6, null], "900 K": [0.078, 0.78, 7.2, null]}, "c": {"300 K": [0.053, 0.52, 4.7, null], "600 K": [0.05, 0.5, 4.6, null], "900 K": [0.048, 0.47, 4.4, null]}}, "undoped_seebeck_coefficient_microvolt_per_K": {"600 K": -239, "900 K": -147}, "undoped_seebeck_coefficient_with_scattering_by_density_of_states_microvolt_per_K": {"600 K": -531, "900 K": -301}, "undoped_seebeck_coefficient_by_axis_microvolt_per_K": {"a": {"600 K": -334, "900 K": -210}, "b": {"600 K": -141, "900 K": -67}, "c": {"600 K": -192, "900 K": -140}}, "undoped_conductivity_over_relaxation_time_1e18_per_ohm_m_s": {"600 K": 1.5e-05, "900 K": 0.0015}, "undoped_conductivity_over_relaxation_time_by_axis_1e18_per_ohm_m_s": {"a": {"600 K": 2e-05, "900 K": 0.002}, "b": {"600 K": 1.5e-05, "900 K": 0.0015}, "c": {"600 K": 9.5e-06, "900 K": 0.00098}}, "undoped_carriers_of_each_sign_per_cm3": {"600 K": 79000000000000.0, "900 K": 8600000000000000.0}, "fermi_level_below_the_valence_band_top_eV": {"300 K": [-0.04, 0.03, 0.2, null], "600 K": [-0.14, -0.01, 0.19, null], "900 K": [-0.27, -0.08, 0.17, null]}, "conductivity_mass_in_electron_masses": {"300 K": [0.36, 0.36, 0.4, null], "600 K": [0.38, 0.38, 0.41, null], "900 K": [0.4, 0.4, 0.43, null]}, "seebeck_mass_in_electron_masses": {"300 K": [0.36, 0.36, 0.37, null], "600 K": [0.37, 0.37, 0.38, null], "900 K": [0.37, 0.37, 0.39, null]}, "highest_power_factor_over_relaxation_time_1e10_W_per_m_K2_s": {"300 K": 2.5, "600 K": 6.9, "900 K": 12}, "doping_at_that_power_factor_per_cm3": {"300 K": 2e+19, "600 K": 5e+19, "900 K": 1e+20}, "seebeck_coefficient_at_that_power_factor_microvolt_per_K": {"300 K": 129, "600 K": 136, "900 K": 137}, "gap_of_these_bands_eV": 1.23}, "ground_state": {"method": "r²SCAN+rVV10", "program": "dft", "energy_above_hull_meV_per_atom": 0, "magnetic_order": "none"}, "notes_on_the_results": {"notes": ["The bands are r²SCAN's, corrected by a fit to HSE06's own levels at 40 k-points. Near the edges the fit misses a point that is left out of it by about 1 meV, on average.", "The bands have a gap of 1.23 eV, against a gap of 0.76 eV in r²SCAN with spin–orbit coupling.", "Within 0.3 eV of their top, the valence bands have maxima at the zone-boundary point k = (0, 0, 1) (one valley). Here k is in the reciprocal axes of the conventional cell. Valleys with a barrier of under 15 meV between them count as one.", "The undoped values hang on the gap, and the coefficient above all on the assumption that electrons and holes have the same relaxation time. At 600 and 900 K they hold only for a perfect crystal, since a real one's defects can outnumber so few carriers. At 600 K the coefficient can be tens of μV/K off, since the sums count no state over 18 kT from the Fermi level. At 300 K the gap is too wide for the sums to give them.", "A null Seebeck coefficient at one doping is where the Fermi level would lie over 0.5 eV beyond the gap, which wasn't calculated."]}, "run_times": {"this_property": ["r²SCAN single point, 2 runs (8 atoms): 10 s (4×4×4 k-mesh) and 18 s (192 k-points) on 4 vCPUs (AMD EPYC).", "r²SCAN single point with band energies, 2 runs (8 atoms, 108 k-points): 11 s (bands at 8 k-points) and 34 s (bands at 102 k-points) on 4 vCPUs (AMD EPYC).", "r²SCAN+SOC single point with band energies, 5 runs (8 atoms, 96 k-points): from 21 s (bands at 6 k-points) to 55 s (bands at 60 k-points) on 16 vCPUs (Intel Xeon), summing to 3.3 min.", "Gaussian-process model of a hybrid's correction to the bands, 3 runs: 1 to 2 s each on 4 vCPUs (AMD EPYC), summing to 4 s.", "HSE06+SOC single point with band energies, 2 runs (8 atoms, 16 k-points, light settings): 3.8 min (bands at 15 k-points) and 4.0 min (bands at 19 k-points) on 16 vCPUs (Intel Xeon).", "BoltzTraP2, band interpolation and Boltzmann transport (8 atoms, 6 bands, 165 irreducible k-points): 11 s on 4 vCPUs (AMD EPYC).", "BoltzTraP2, band interpolation and search for valleys (8 atoms, 6 bands, 165 irreducible k-points): 10 s on 4 vCPUs (AMD EPYC).", "Together these used 3.1 vCPU-hours."]}}